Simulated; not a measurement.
{"title": "Selective deposition: the packing of a layer of AcOH [acetic acid] on bare cubic TaN(100), distorted", "series": [{"series": "Selective deposition: a layer of AcOH [acetic acid] on each surface", "what_changes": "the surface"}, {"series": "Selective deposition: a layer of each inhibitor on bare cubic TaN(100), distorted", "what_changes": "the inhibitor"}], "layer": "a layer of C₂H₃O₂ from AcOH, held by O–Ta bonds", "equation": "AcOH → C₂H₃O₂* + ½ H₂", "notation": "A star marks what is bound to the surface.", "method": {"slab": "The slab was cut from the bulk crystal, with 3 atomic layers. The lowest is held at the bulk's places. The best arrangements from annealing with the learned potential PET-MAD-S were at most 0.01 eV lower in DFT. For this record DFT relaxed all but the 32 held atoms of the slab's 96 (Ta₄₈N₄₈), in a periodic cell of 12.41 by 12.41 Å at 90° (1.54 nm²) that is 22.5 Å high.", "dft": "Plane-wave PAW DFT, with a cutoff of 540 eV (around which the plane waves fade out), a 3×3 mesh of k-points centred on Γ, Gaussian smearing of 0.2 eV and a dipole correction. Each gas is one molecule in a box, at the same cutoff. Structures were converged on r²SCAN+rVV10's own forces, nearly always to 0.04 eV/Å, and to 0.1 unless a doubt says otherwise, by our optimiser, in which a learned potential only chooses the next point. Each energy is then a single point with a search for lower electronic states, magnetic ones included. The values in optB88-vdW, rev-vdW-DF2 and RPBE are such single points on r²SCAN+rVV10's structures, and not those methods' own minima or saddles. RPBE has no dispersion term, so can put a state that dispersion binds, as it does a large adsorbed molecule, far too high.", "form": "Its form is the product of a first reaction on the clean face: scission of its O–H bond on the face's metal atoms. Our rule on r²SCAN+rVV10's rates picked it as the likeliest to last, of the forms that were calculated. The hydrogen that it leaves on the face is taken to go as H₂, with no barrier calculated. The fragment may well go on to lose more, which this layer leaves out.", "search": "Molecules were added one at a time, from 885 starts in all, which the potential PET-MAD (PET-MAD-S 1.6, learned from r²SCAN without spin), with D3(BJ) added, relaxed and ranked. The molecules could change their sites, and evenly spaced starts were tried too. That potential would flatten this face, so its forces on the face's atoms were shifted to vanish at DFT's structure. The best were also annealed from 450 K with a second learned potential. At each listed coverage DFT took a few steps from the best few of each search, and relaxed the lowest. A lower packing may exist."}, "known_errors": ["This method's transition states missed our check against measurements: r²SCAN+rVV10 put 18 of 19, mostly of small molecules on silicon and metals, lower against the gas than experiments do, and was off by 0.38 eV on average (76% of their mean size, or 3.7 decades in a rate at 250 °C), and rev-vdW-DF2 by 0.30 eV (59%). A second check judged r²SCAN+rVV10's mean errors by pass marks that we fixed beforehand. Its measurements are mostly of small molecules, and its desorptions mostly of weakly bound ones, near 200 K. The 55 free-energy barriers to desorption from metals were 22% off, mostly too high, which passes, but is no better than guessing one value for all (rev-vdW-DF2 was 30% off, mostly too low, and misses). Without Au and Ag r²SCAN+rVV10's error is 32%, which would miss. The 31 on bare oxides and graphite were 18% off, which passes (rev-vdW-DF2 was 29% off, and misses). The 20 prefactors of desorption were 1.5 decades off, mostly too high, which only just passes, but is no better than guessing one value for all. The 16 free-energy barriers to a first reaction on metals were 26% off, mostly too low, which misses (rev-vdW-DF2 was 26% off, mostly too low, and misses). The 14 free-energy barriers to a layer's decomposition on metals were 51% off, mostly too high, which misses, and is no better than guessing one value for all (rev-vdW-DF2 was 50% off, and misses). The worst was four times too high, in a perfect layer that left its fragments no free site, and 3 more layers gave no value. The 10 chances that a precursor reacts at a collision were 4.2 decades off, too high in 8, which misses, and is no better than guessing one value for all (rev-vdW-DF2 was 4.0 decades off, too high in 8, and misses). About half of those references are our estimates from the dose that saturates a face, whereas the calculation is for its best site. The 12 chances that H₂ or CH₄ reacts at a collision with a metal were 1.6 decades off, too high in 12, which passes (rev-vdW-DF2 was 1.0 decades off, too high in 10, and passes). The 43 full layers' densities were 27% off, which misses. On metals the outcome was right for 42 of 43 molecules that react on heating, and 18 of 27 that leave whole, which misses. Another 5 of its slowest cases hadn't ended. No rate was checked for a precursor of Mo, Ru or Hf, on a native oxide, or for any precursor on a layer.", "Of 30 random early layers that were searched again, twice as hard and from another seed, 28 (nine on conductors) were compared in r²SCAN+rVV10, as the other two had since been given another form. The full layer's count changed in 10 (36%), by one molecule in seven and by two in three, so its density is rough. At the same coverage the mean energy of adding moved by 0.05 eV on average (4% of its mean size), either way. The first molecule's moved by over 0.1 eV in five, and by 0.69 eV (32%) at most.", "Real cubic TaN has vacancies. This perfect, thin slab distorts, which lifts one top N in four and lowers the energy by about 0.17 eV for each top Ta. That pattern is this cell's, not a measured one, and an adsorbate can change it.", "Every molecule takes one form, that of the first on the clean face, and counts only if it lies about as close to the face as that. Later reactions, such as further bonds to the face or cross-links, are left out, as are the barriers to adding each molecule. The cell holds a whole number of molecules, so the density comes in steps of 0.65 per nm². A real layer has disorder and gaps that so small a cell can't show.", "Energies are electronic ones, extrapolated to no smearing, with no zero-point, thermal or entropy terms and no spin–orbit coupling. They hold for this slab and coverage, and the slab's size wasn't varied for this case.", "These are calculated steps on ideal slabs, and no forecast of whether or where a film grows, even where the methods agree. A rule that we built on such steps called 22 of 50 published cases of selective deposition rightly (44%), where always saying “no selectivity” gets 25.", "The TaN(100) slab isn't in its lowest form. The values here count from the slab as it was prepared, unless they say otherwise. We didn't test whether a state has taken a lower form.", "Our TaN(100) has only three planes, which may be too few. "], "doubts": ["Some of these results are doubtful; see the notes after them."], "coverages": {"about": "An energy of adding is the equation's, for each molecule that was added since the row before, and is negative where that is favourable. Heights are those of each molecule's top atom above the clean face's four highest heavy atoms. The hidden share and the widest opening (a circle's diameter) are of the molecules' van der Waals spheres, seen from straight above. The spacing is the mean distance to the nearest molecule's foot. Charges are Bader's, for each molecule's largest fragment. All but the energies are r²SCAN+rVV10's.", "in_order": [{"molecules": 0, "per_nm2": 0.0, "dipole_e_Å": 0.33, "cell's_moment_muB": 0.1, "work_function_eV": 3.34}, {"molecules": 1, "per_nm2": 0.6, "energy_of_adding_eV": {"r²SCAN+rVV10": -3.33, "rev-vdW-DF2": -3.0, "optB88-vdW": -3.13, "RPBE": -2.18}, "bonds_to_the_face": {"O–Ta": {"for_each_molecule": 2.0, "mean_Å": 2.12}}, "heights_Å": [4.0], "spacing_Å": 12.4, "hidden_share": 0.1, "widest_opening_Å": 13.0, "charge_e": -0.72, "dipole_e_Å": 0.57, "cell's_moment_muB": 0.9, "work_function_eV": 3.08}, {"molecules": 2, "per_nm2": 1.3, "bonds_to_the_face": {"O–Ta": {"for_each_molecule": 2.0, "mean_Å": 2.12}}, "heights_Å": [4.0, 4.0], "spacing_Å": 4.3, "hidden_share": 0.21, "widest_opening_Å": 9.4, "charge_e": -0.72, "dipole_e_Å": 0.71, "cell's_moment_muB": 0.1, "work_function_eV": 2.89}, {"molecules": 3, "per_nm2": 1.9, "bonds_to_the_face": {"O–Ta": {"for_each_molecule": 2.0, "mean_Å": 2.12}}, "heights_Å": [4.0, 4.0, 4.0], "spacing_Å": 4.3, "hidden_share": 0.31, "widest_opening_Å": 9.3, "charge_e": -0.72, "dipole_e_Å": 0.82, "cell's_moment_muB": 1.1, "work_function_eV": 2.69}, {"molecules": 4, "per_nm2": 2.6, "bonds_to_the_face": {"O–Ta": {"for_each_molecule": 2.0, "mean_Å": 2.12}}, "heights_Å": [4.0, 4.0, 4.0, 4.0], "spacing_Å": 4.4, "hidden_share": 0.41, "widest_opening_Å": 6.4, "charge_e": -0.72, "dipole_e_Å": 0.85, "cell's_moment_muB": 3.1, "work_function_eV": 2.56}, {"molecules": 5, "per_nm2": 3.2, "bonds_to_the_face": {"O–Ta": {"for_each_molecule": 2.0, "mean_Å": 2.13}}, "heights_Å": [4.0, 4.0, 4.0, 4.0, 4.0], "spacing_Å": 4.3, "hidden_share": 0.52, "widest_opening_Å": 6.6, "charge_e": -0.72, "dipole_e_Å": 0.97, "cell's_moment_muB": 0.0, "work_function_eV": 2.46}, {"molecules": 6, "per_nm2": 3.9, "bonds_to_the_face": {"O–Ta": {"for_each_molecule": 2.0, "mean_Å": 2.13}}, "heights_Å": [4.0, 4.0, 4.0, 4.0, 4.0, 4.0], "spacing_Å": 4.3, "hidden_share": 0.62, "widest_opening_Å": 4.8, "charge_e": -0.71, "dipole_e_Å": 0.97, "cell's_moment_muB": 0.0, "work_function_eV": 2.34}, {"molecules": 7, "per_nm2": 4.5, "bonds_to_the_face": {"O–Ta": {"for_each_molecule": 2.0, "mean_Å": 2.13}}, "heights_Å": [4.0, 4.0, 4.0, 4.0, 4.0, 4.0, 4.0], "spacing_Å": 4.3, "hidden_share": 0.72, "widest_opening_Å": 4.2, "charge_e": -0.71, "dipole_e_Å": 1.0, "cell's_moment_muB": 0.0, "work_function_eV": 2.25}, {"molecules": 8, "per_nm2": 5.2, "is": "the full layer", "bonds_to_the_face": {"O–Ta": {"for_each_molecule": 2.0, "mean_Å": 2.13}}, "heights_Å": [4.0, 4.0, 4.0, 4.0, 4.0, 4.0, 4.0, 4.0], "spacing_Å": 4.3, "hidden_share": 0.83, "widest_opening_Å": 1.3, "charge_e": -0.71, "dipole_e_Å": 0.97, "work_function_eV": 2.17}, {"molecules": 9, "per_nm2": 5.8, "is": "one more than the full layer", "bonds_to_the_face": {"O–Ta": {"for_each_molecule": 1.9, "mean_Å": 2.11}}, "heights_Å": [3.9, 3.9, 4.0, 4.0, 4.0, 4.0, 4.1, 4.3, 4.3], "spacing_Å": 3.6, "hidden_share": 0.9, "widest_opening_Å": 1.4, "charge_e": -0.7, "dipole_e_Å": 0.75, "work_function_eV": 2.45}]}, "full_layer": {"criterion": "By our own criterion the layer is full once further molecules would each gain over 1.3 eV less than the first, on average. That is, roughly and within bounds of our own, how much more weakly a molecule could bind and still be taken up and stay at 200 °C.", "molecules": 8, "per_nm2": 5.2, "count_by_each_method_among_the_listed_coverages": {"r²SCAN+rVV10": 8, "rev-vdW-DF2": 8, "optB88-vdW": 8, "RPBE": 8}}, "values": [{"quantity": "the energy of adding the first molecule", "eV": {"r²SCAN+rVV10": -3.33, "rev-vdW-DF2": -3.0, "optB88-vdW": -3.13, "RPBE": -2.18}, "agreement": "The slab's 3 methods with dispersion agree on the sign, and span 0.33 eV, or 10% of r²SCAN+rVV10's value. RPBE, without dispersion, has the same sign as r²SCAN+rVV10."}, {"quantity": "the mean energy of adding a molecule, up to the full layer", "eV": {"r²SCAN+rVV10": -3.37, "rev-vdW-DF2": -3.06, "optB88-vdW": -3.24, "RPBE": -2.11}, "agreement": "The slab's 3 methods with dispersion agree on the sign, and span 0.31 eV, or 9% of r²SCAN+rVV10's value. RPBE, without dispersion, has the same sign as r²SCAN+rVV10."}], "notes": ["optB88-vdW's values are less sure, since the program warned of the cell with 9 molecules (density in vacuum).", "In optB88-vdW the atoms' moments differ much from r²SCAN+rVV10's in the clean slab, the cell with 1 molecule, the cell with 2 molecules, the cell with 3 molecules, the cell with 4 molecules, the cell with 5 molecules, the cell with 6 molecules, the cell with 7 molecules and the layer with a hole.", "rev-vdW-DF2's values are less sure, since the program warned of the cell with 9 molecules (density in vacuum).", "In rev-vdW-DF2 the atoms' moments differ much from r²SCAN+rVV10's in the clean slab, the cell with 1 molecule, the cell with 2 molecules, the cell with 3 molecules, the cell with 4 molecules, the cell with 5 molecules, the cell with 6 molecules, the cell with 7 molecules and the layer with a hole.", "RPBE's values are less sure, since the program warned of the cell with 6 molecules, the cell with 7 molecules, the cell with 8 molecules, the cell with 9 molecules and the layer with a hole (density in vacuum).", "In RPBE the atoms' moments differ much from r²SCAN+rVV10's in the clean slab, the cell with 1 molecule, the cell with 2 molecules, the cell with 3 molecules and the cell with 4 molecules."], "structure": {"about": "The full layer as r²SCAN+rVV10 relaxed it, in Å, without the hydrogens on carbon. The vacuum lies along +z.", "cell_in_the_plane": [[12.41, 0.0], [0.0, 12.41]], "molecules": ["C 8.11 0.00 14.45; C 7.88 0.00 12.97; O 7.81 1.13 12.39; O 7.81 -1.13 12.39", "C 10.49 9.31 14.44; C 10.73 9.31 12.97; O 10.80 10.44 12.39; O 10.80 8.18 12.39", "C 10.49 3.10 14.45; C 10.73 3.10 12.97; O 10.80 1.98 12.39; O 10.80 4.23 12.39", "C 8.12 6.21 14.44; C 7.88 6.21 12.97; O 7.81 7.34 12.39; O 7.81 5.08 12.39", "C 1.91 12.41 14.44; C 1.67 12.41 12.96; O 1.60 11.28 12.39; O 1.60 13.54 12.39", "C 1.91 6.21 14.44; C 1.67 6.21 12.96; O 1.60 5.08 12.39; O 1.60 7.33 12.39", "C 4.28 3.10 14.44; C 4.53 3.10 12.96; O 4.60 4.23 12.39; O 4.60 1.97 12.39", "C 4.29 9.31 14.44; C 4.53 9.31 12.96; O 4.60 10.44 12.39; O 4.60 8.18 12.39"], "atoms_of_the_face_that_they_are_bonded_to": "Ta 4.71 4.57 10.29; Ta 4.71 7.84 10.30; Ta 4.71 10.77 10.29; Ta 4.72 1.64 10.30; Ta 7.69 4.74 10.30; Ta 7.69 7.67 10.30; Ta 7.69 10.95 10.30; Ta 7.69 1.47 10.30; Ta 10.92 4.57 10.30; Ta 10.92 7.84 10.30; Ta 10.92 10.77 10.30; Ta 10.92 1.64 10.30; Ta 1.49 4.74 10.30; Ta 1.49 7.67 10.29; Ta 1.49 10.94 10.30; Ta 1.49 1.47 10.29"}, "notes_on_the_results": {"doubts": ["The program warned of the clean slab (uncompensated moments).", "The program warned of the cell with 2 molecules (changed order).", "The program warned of the cell with 8 molecules (density in vacuum).", "The program warned of the cell with 9 molecules (density in vacuum).", "The metal is weakly magnetic at some coverages and not at others, which may be the functional's or the k-mesh's doing."]}, "run_times": ["search for a layer's packing with the learned potential PET-MAD and D3(BJ), 9 runs (103 to 159 atoms): 241 to 913 s each on 32 vCPUs (AMD EPYC).", "r²SCAN+rVV10 relaxation, with the learned potential PET-MAD choosing the steps, 4 runs (96 to 159 atoms): 136 to 1,220 s each on 16 vCPUs (AMD EPYC, Intel Xeon).", "r²SCAN+rVV10 single point, with a search for lower electronic states, 12 runs (96 to 159 atoms): 966 to 12,858 s each on 32 vCPUs (AMD EPYC, Intel Xeon).", "anneals by molecular dynamics, and relaxations with a learned potential, and not DFT, 9 runs (103 to 159 atoms): 39 to 131 s each on one shared H100.", "r²SCAN+rVV10 start of a relaxation, with the learned potential PET-MAD choosing the steps, 45 runs (103 to 159 atoms): 506 to 3,550 s each on 16 vCPUs (AMD EPYC, Intel Xeon).", "r²SCAN+rVV10 relaxation of a molecule in the DFT code, with the learned potential PET-MAD choosing the steps, 2 runs (2 to 8 atoms): 11 to 28 s each on 8 vCPUs (AMD EPYC).", "r²SCAN+rVV10 single point of a molecule in the DFT code, with a search for lower electronic states, 2 runs (2 to 8 atoms): 20 to 28 s each on 8 vCPUs (AMD EPYC).", "search for a layer's weakest molecule with the learned potential PET-MAD and D3(BJ) (152 atoms): 60 s on 16 vCPUs (Intel Xeon).", "rev-vdW-DF2 single point, with a search for lower electronic states, 10 runs (96 to 159 atoms): 410 to 2,200 s each on 32 vCPUs (AMD EPYC, Intel Xeon).", "optB88-vdW single point, with a search for lower electronic states, 10 runs (96 to 159 atoms): 374 to 1,778 s each on 32 vCPUs (AMD EPYC, Intel Xeon).", "RPBE single point, with a search for lower electronic states, 10 runs (96 to 159 atoms): 401 to 4,108 s each on 32 vCPUs (AMD EPYC, Intel Xeon).", "rev-vdW-DF2 single point of a molecule in the DFT code, with a search for lower electronic states, 2 runs (2 to 8 atoms): 15 to 18 s each on 8 vCPUs (AMD EPYC).", "optB88-vdW single point of a molecule in the DFT code, with a search for lower electronic states, 2 runs (2 to 8 atoms): 16 s each on 8 vCPUs (AMD EPYC).", "RPBE single point of a molecule in the DFT code, with a search for lower electronic states, 2 runs (2 to 8 atoms): 9 to 12 s each on 8 vCPUs (AMD EPYC)."]}